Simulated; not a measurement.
{"formula": "Zr2Zn2InGa", "space_group": "P-6m2", "property": "Bader charges", "method": {"name": "r²SCAN, with Bader's analysis of the density", "program": "our DFT code", "known_error": "In our tests on over 100 crystals, our DFT code's and VASP's mean charges of an element differed by 0.01 e in the median, and by about 0.3 e at most, in perchlorates, where our DFT code's match a calculation with all the electrons."}, "notes": ["A Bader charge is not an oxidation state: in a salt it's usually smaller, and in an alloy it also counts how the atoms share the space.", "Our own script averages the atoms' charges, and gives any maximum of the density on a bond between two like atoms of a non-metal or metalloid to those atoms.", "Electrons between the atoms, as in an electride, count as an atom's unless the density has a maximum there."], "structure": {"cell": {"a": 4.414, "c": 6.506}, "sites": [["Zr", "2g", 0, 0, 0.2412], ["Zn", "1c", "1/3", "2/3", 0], ["Zn", "1f", "2/3", "1/3", 0.5], ["In", "1d", "1/3", "2/3", 0.5], ["Ga", "1e", "2/3", "1/3", 0]], "relaxed_in": "r²SCAN", "starting_structure": "a calculated one from the Open Quantum Materials Database"}, "values": {"mean_charges_e": {"Zr": 1.24, "Zn": -0.49, "In": -0.72, "Ga": -0.78}, "mean_basin_volumes_Å3": {"Zr": 16.4, "Zn": 17.1, "In": 22.7, "Ga": 20.1}}, "ground_state": {"method": "r²SCAN", "program": "our DFT code", "energy_above_hull_meV_per_atom": 49, "magnetic_order": "none"}, "run_times": {"this_property": ["Our DFT code, r²SCAN single point with Bader charges (6 atoms, 968 k-points): 47 s on 4 vCPUs (Intel Xeon)."]}}